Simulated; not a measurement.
{"formula": "Cs2Cu2CrS4", "space_group": "P4_2/mcm", "property": "refractive index and optical absorption", "method": {"name": "r²SCAN by independent particles, moved to HSE06's gap, without excitons, local fields, phonons or spin–orbit coupling", "program": "dft", "known_error": "We have no test on magnets, and in our tests on 54 other crystals with direct gaps over 1.2 eV, it missed the refractive index measured below the gap by 3% on average."}, "notes": ["HSE06 can open a false gap in a magnetic chalcogenide, pnictide or intermetallic compound of V, Cr, Fe, Co or Ni that is really a metal, or make a real gap far too wide: in one of our tests three times the measured one.", "The onsets share the error of HSE06's gap. In our tests on 44 magnetic insulators of 3d metals, HSE06 missed the measured gap, mostly an edge of absorption, by 0.7 eV on average, and was usually too wide.", "The remaining notes are on the crystal's structure and ground state.", "r²SCAN can choose the wrong magnetic order, or give one to a crystal that really has none."], "caution": "Some of these results are doubtful; see the notes after them.", "values": {"refractive_index_at_long_wavelengths": 2.42, "electronic_permittivity": 5.88, "refractive_index_at_589_nm": 2.41, "refractive_index_at_589_nm_by_polarisation": {"across c": 2.38, "along c": 2.48}, "birefringence_at_long_wavelengths": 0.331, "birefringence_at_589_nm": 0.092, "abbe_number": null, "onset_of_direct_absorption_at_1_per_μm_eV": 1.82, "onset_above_band_gap_eV": 0.48, "onset_of_direct_absorption_at_10_per_μm_eV": 1.93, "direct_absorption_at_589_nm_per_μm": 13, "efficiency_of_an_ideal_solar_cell_0.5_μm_thick_by_direct_absorption_percent": 18.1}, "structure": {"cell": {"a": 5.69, "c": 13.614}, "sites": [["Cs", "4i", 0.2623, 0.2623, 0], ["Cu", "4e", 0, 0.5, 0.25], ["Cr", "2b", 0, 0, 0.25], ["S", "8o", 0.2309, 0.2309, 0.3376]], "relaxed_in": "r²SCAN", "starting_structure": "a guess, made by putting other elements into another crystal's structure, and relaxing or resizing it with learned potentials"}, "ground_state": {"method": "r²SCAN", "program": "dft", "energy_above_hull_meV_per_atom": 0, "magnetic_order": "ferromagnetic", "kind_of_order_is_decided_in_this_method": false}, "notes_on_the_results": {"notes": ["Every transition is moved up by 0.96 eV, which makes the least direct gap 1.76 eV, as in HSE06. The band gap in HSE06 is 1.34 eV, and without phonons nothing is absorbed between the two.", "The transition across r²SCAN's least direct gap, at M, is forbidden or nearly so: its Kane energy 2|p|²/m is under 0.01 eV. The first transition at that point whose mean Kane energy is 1 eV or more lies 2.55 eV higher.", "The polarisations' onsets lie close together: their spread, from where one reaches 1 per μm to where all do, is 0.05 eV.", "Up to 9 eV, the mean ε₂, smoothed by 0.1 eV, has 6 peaks, of which the lowest in energy and the most prominent are 3.9 at 2.0 eV, 4.4 at 2.6 eV, 4.7 at 3.8 eV and 5.1 at 6.8 eV.", "Light of 589 nm lies above the direct gap, so the index there is the real part of a complex one, which we haven't tested and which can change fast with the wavelength. The mean index doesn't rise from 656 nm to 486, where it is 3.22 and 2.84, so it has no Abbe number.", "Sunlight (AM1.5G) offers 35.0 mA/cm² above the band gap of 1.34 eV, of which a film 500 nm thick on a mirror, with no reflection at its front, absorbs 19.1 by direct transitions. With only the radiative loss of a perfect absorber with that gap, a film's efficiency would be 18.1%. With so indirect a gap a real film also absorbs with a phonon's help, as silicon does, and could be far more efficient. That is as uncertain as the absorption near the edge.", "The shift exceeds the gap that it corrects, so the strength of the absorption near the edge is uncertain. Where that absorption is strong, the index is uncertain too, even at long wavelengths. In a magnet one shift for all transitions is crude, and those within an ion's own shell, which colour many such crystals, are missing.", "The remaining notes are on the crystal's structure and ground state.", "The magnetic order is undecided, since the lowest states are too close to rank with confidence.", "The gap depends on the order: in r²SCAN and on the same k-points, another state, with opposed spins and no net moment, has a gap that is 0.15 eV wider.", "Without a U, the gap in r²SCAN of a compound with moments on an open d shell can be several times too narrow."]}, "run_times": {"this_property": ["HSE06 single point with band energies (18 atoms, 16 k-points, bands at 3 k-points, spin-polarised): 56 s on 16 vCPUs (Intel Xeon).", "r²SCAN single point with independent-particle optics (18 atoms, 100 k-points, 50-point k-mesh for the optics, 187 bands, k·p interpolation between the k-points, spin-polarised): 77 s on 16 vCPUs (Intel Xeon).", "r²SCAN single point with independent-particle optics (18 atoms, 100 k-points, 1 k-point for the optics, 37 empty bands, spin-polarised): 53 s on 16 vCPUs (Intel Xeon).", "Together these used 50 vCPU-minutes."]}}